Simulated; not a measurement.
{"formula": "Ca2MnO3Cl", "space_group": "P4/nmm", "property": "relaxed structure and formation energy", "method": {"name": "r²SCAN+U+rVV10 (U = 1.7 eV on Mn)", "program": "dft", "known_error": "On oxides and halides with a U in our tests, it missed measured formation enthalpies by 0.03 eV per atom and volumes by 2% on average. Its competing phases and elements may have used any of our builds. Put on one zero, their energies agreed within 0.13 meV per atom in nine of ten, but about one magnetic run in fifty ended in another state."}, "notes": ["A learned potential took the relaxation's first steps, and DFT finished it. No distortion of lower symmetry was looked for, except any that an order of spins or orbitals brings, so the crystal may be unstable against one.", "The hull is built from a list of measured and predicted phases of these elements, in the same method. Most of those were relaxed by a learned potential and then loosely by DFT, which in a few left the potential's cell as it was.", "The energies of the metals with a U, and of O₂, F₂ and Cl₂, each have a shift that is fitted to measured formation enthalpies.", "A label such as Ca1 counts that element's sites, in the structure's order.", "The formation energy is relative to fcc Ca, Mn's fitted energy, O₂'s fitted energy and Cl₂'s fitted energy.", "Our list of phases has no other structure of this formula, so none was compared.", "Its gap is called direct or indirect in the zone of the magnetic cell, which is twice as large as the crystal's primitive cell and folds its bands.", "In our tests on oxides, the gap in r²SCAN with a U missed measured ones by 0.5 eV on average, and was about as often too wide as too narrow.", "r²SCAN+U+rVV10 can choose the wrong magnetic order, or give one to a crystal that really has none."], "caution": "Some of these results are doubtful; see the notes after them.", "structure": {"origin_choice": 2, "cell": {"a": 3.734, "c": 14.142}, "sites": [["Ca", "2c", 0.25, 0.25, 0.0869], ["Ca", "2c", 0.25, 0.25, 0.3376], ["Mn", "2c", 0.25, 0.25, 0.7883], ["O", "2c", 0.25, 0.25, 0.9306], ["O", "4f", 0.75, 0.25, 0.2317], ["Cl", "2c", 0.25, 0.25, 0.5781]], "relaxed_in": "r²SCAN+U+rVV10 (U = 1.7 eV on Mn)", "before_relaxation": {"source": "a guess, made by putting other elements into a structure that a learned potential had relaxed, and scaling its cell", "space_group": "P4/nmm", "origin_choice": 2, "cell": {"a": 3.736, "c": 14.12}, "sites": [["Ca", "2c", 0.25, 0.25, 0.0893], ["Ca", "2c", 0.25, 0.25, 0.331], ["Mn", "2c", 0.25, 0.25, 0.7956], ["O", "2c", 0.25, 0.25, 0.9319], ["O", "4f", 0.75, 0.25, 0.2262], ["Cl", "2c", 0.25, 0.25, 0.5856]]}}, "values": {"formation_energy_eV_per_atom": -2.746, "energy_above_hull_meV_per_atom": 33, "band_gap_eV": 1.41, "gap_is_direct": false, "least_direct_gap_eV": 1.49, "density_g_per_cm3": 3.68, "volume_Å3_per_atom": 14.08, "magnetic_order": "antiferromagnetic", "kind_of_order_is_decided_in_this_method": true, "net_moment_μB_per_formula_unit": 0.0, "dimensions_of_bonding": 2, "is_polar": false, "nearest_neighbours_Å": {"Mn–O": 1.89, "Ca–O": 2.21, "Ca–Cl": 2.9}, "neighbours": {"Ca1": "9 O (1 at 2.21, 4 at 2.65 and 4 at 2.77 Å)", "Ca2": "4 O at 2.39 Å, 5 Cl (4 at 2.90 and 1 at 3.40 Å) and 4 Mn at 3.18 Å", "Mn": "5 O (4 at 1.89 and 1 at 2.01 Å) and 1 Cl at 2.97 Å [MnO₅Cl octahedron, uneven bonds, angles 81 to 99°]", "O1": "1 Mn at 2.01 Å and 5 Ca (1 at 2.21 and 4 at 2.65 Å)", "O2": "2 Mn at 1.89 Å (163° apart) and 4 Ca (2 at 2.39 and 2 at 2.77 Å)", "Cl": "5 Ca (4 at 2.90 and 1 at 3.40 Å) and 1 Mn at 2.97 Å"}, "shortest_distances_of_other_pairs_Å": {"Ca–Ca": 3.55, "Mn–Mn": 3.73}, "lowest_mixture_of_other_formulas": [{"formula": "CaMn2O4", "space_group": "Pbcm", "share_of_atoms": 0.5, "formation_energy_eV_per_atom": -2.48}, {"formula": "Ca4OCl6", "space_group": "P6_3mc", "share_of_atoms": 0.262, "formation_energy_eV_per_atom": -2.87, "structure_is_from": "the Materials Project"}, {"formula": "CaO", "space_group": "Fm-3m", "share_of_atoms": 0.238, "formation_energy_eV_per_atom": -3.307, "structure_is_from": "the Materials Project"}], "energy_above_that_mixture_meV_per_atom": 33}, "notes_on_the_results": {"notes": ["Through its 9 O, Ca1 shares faces with 5 Ca and 4 Mn, edges with 4 Ca, and corners with 8 Ca and 1 Mn. Through its 4 O and 5 Cl, Ca2 shares faces with 5 Ca and 4 Mn, edges with 4 Ca, and corners with 8 Ca and 1 Mn. Through its 5 O and 1 Cl, Mn shares faces with 8 Ca, and corners with 2 Ca and 4 Mn (Mn–O–Mn 163°).", "The strongest bonds, judged by their lengths, form layers, and the shortest contact between those is Ca–Cl at 3.40 Å. The longer bonds between the layers would make it count as three-dimensional if all were about 0.1 Å shorter, so calling it layered says little about how firmly the layers hold.", "In rougher runs, whose k-points may differ, another magnetic order lies only 1.1 meV per Mn below the one that is given, and has a gap in r²SCAN+U+rVV10 that is about 0.6 eV narrower.", "Occupations of the d shells' natural orbitals, out of 1 for each spin, with U = 1.7 eV on Mn: Mn, majority 0.99 × 3, 0.97, 0.40 and minority 0.26, 0.18, 0.11 × 3.", "The electrons with a U may settle in several states, and this is the lowest that a search found in this cell."]}, "run_times": {"relaxation_and_ground_state": ["The learned potential PET-OMat, first guess at the structure, which DFT may not use (14 atoms): 16 s on 4 vCPUs (AMD EPYC).", "r²SCAN+U+rVV10 single point, 8 runs (spin-polarised): from 14 s (14 atoms, 50 k-points) to 27 s (28 atoms, 16 k-points, light settings) on 4 vCPUs (Intel Xeon), summing to 2.9 min.", "r²SCAN+U+rVV10 single point, 4 runs (28 atoms, spin-polarised, light settings): from 11 s (64 k-points) to 20 s (50 k-points) on 16 vCPUs (Intel Xeon), summing to 59 s.", "r²SCAN+U+rVV10 search for the lowest filling of the orbitals, 2 runs (spin-polarised, light settings): 31 s (28 atoms, 9 k-points) and 2.7 min (14 atoms, 16 k-points) on 4 vCPUs (Intel Xeon).", "r²SCAN+U+rVV10 relaxation, 5 runs (spin-polarised): from 21 s (14 atoms, 196 k-points, 8 steps) to 62 s (28 atoms, 256 k-points, 2 steps) on 16 vCPUs (Intel Xeon), summing to 2.9 min.", "r²SCAN+U+rVV10 single point with band energies, 3 runs (28 atoms, 256 k-points, spin-polarised): from 71 s (bands at 11 k-points) to 1.9 min (bands at 7 k-points) on 16 vCPUs (Intel Xeon), summing to 4.7 min.", "Together these used 2.7 vCPU-hours."]}}